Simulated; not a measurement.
{"formula": "Sc4MgRhCu2", "space_group": "R-3m", "property": "relaxed structure and formation energy", "method": {"name": "r²SCAN", "program": "dft", "known_error": "On alloys and other crystals with few anions or none in our tests, it missed measured formation enthalpies by 0.05 eV per atom and volumes by 1.5% on average. Its competing phases and elements may have used any of our builds. Put on one zero, their energies agreed within 0.13 meV per atom in nine of ten, but about one magnetic run in fifty ended in another state."}, "notes": ["A learned potential took the relaxation's first steps, and DFT finished it. No distortion of lower symmetry was looked for, except any that an order of spins or orbitals brings, so the crystal may be unstable against one.", "The hull is built from a list of measured and predicted phases of these elements, in the same method. Most of those were relaxed by a learned potential and then loosely by DFT, which in a few left the potential's cell as it was.", "In our tests the cohesive energies of 22 transition metals missed by 0.4 eV per atom on average, and a compound carries its elements' errors in proportion.", "The states at the Fermi level are averaged over about 0.1 eV.", "A label such as Sc1 counts that element's sites, in the structure's order.", "The formation energy is relative to hcp Sc (ferromagnetic in r²SCAN, unlike the real metal; the moments lower that metal by about 40 meV per Sc atom), hcp Mg, fcc Rh and fcc Cu.", "Our list of phases has no other structure of this formula, so none was compared."], "values": {"formation_energy_eV_per_atom": -0.38, "energy_above_hull_meV_per_atom": 37, "cohesive_energy_eV_per_atom": 4.26, "band_gap_eV": 0.0, "states_at_fermi_level_per_eV_per_atom": 0.72, "unenhanced_sommerfeld_coefficient_mJ_per_K2_per_mol_of_atoms": 1.71, "density_g_per_cm3": 4.94, "volume_Å3_per_atom": 18.23, "magnetic_order": "none", "dimensions_of_bonding": 3, "is_polar": false, "nearest_neighbours_Å": {"Sc–Rh": 2.66, "Sc–Cu": 2.75, "Sc–Mg": 2.95}, "neighbours": {"Sc1": "3 Rh at 2.81 Å, 4 Cu (1 at 2.93 and 3 at 3.02 Å), 1 Mg at 3.06 Å and 6 Sc (3 at 3.13 and 3 at 3.28 Å)", "Sc2": "1 Rh at 2.66 Å, 4 Cu (3 at 2.75 and 1 at 2.91 Å), 3 Mg at 2.95 Å and 6 Sc (3 at 3.28 and 3 at 3.60 Å)", "Mg": "8 Sc (6 at 2.95 and 2 at 3.06 Å) and 6 Cu at 3.20 Å", "Rh": "8 Sc (2 at 2.66 and 6 at 2.81 Å) [cube]", "Cu": "8 Sc at 2.75 to 3.02 Å and 3 Mg at 3.20 Å"}, "shortest_distances_of_other_pairs_Å": {"Rh–Cu": 3.44}, "lowest_mixture_of_other_formulas": [{"formula": "Sc2MgCu2", "space_group": "P4/mbm", "share_of_atoms": 0.312, "formation_energy_eV_per_atom": -0.224, "structure_is_by_analogy": true}, {"formula": "Sc2Cu", "space_group": "Pnma", "share_of_atoms": 0.281, "formation_energy_eV_per_atom": -0.205, "structure_is_by_analogy": true}, {"formula": "ScRh", "space_group": "Pm-3m", "share_of_atoms": 0.25, "formation_energy_eV_per_atom": -1.075, "structure_is_from": "the Materials Project"}, {"formula": "Sc2Mg2Cu", "space_group": "I4/mmm", "share_of_atoms": 0.156, "formation_energy_eV_per_atom": -0.134, "structure_is_from": "Alexandria"}], "energy_above_that_mixture_meV_per_atom": 37}, "structure": {"cell": {"a": 4.677, "c": 23.1}, "sites": [["Sc", "6c", 0, 0, 0.1323], ["Sc", "6c", 0, 0, 0.3849], ["Mg", "3a", 0, 0, 0], ["Rh", "3b", 0, 0, 0.5], ["Cu", "6c", 0, 0, 0.2591]], "relaxed_in": "r²SCAN", "before_relaxation": {"source": "a calculated one from the Alexandria database", "space_group": "R-3m", "cell": {"a": 4.695, "c": 23.296}, "sites": [["Sc", "6c", 0, 0, 0.132], ["Sc", "6c", 0, 0, 0.3847], ["Mg", "3a", 0, 0, 0], ["Rh", "3b", 0, 0, 0.5], ["Cu", "6c", 0, 0, 0.2591]]}}, "notes_on_the_results": {"notes": ["No lower state came from starting with parallel or opposed spins."]}, "run_times": {"relaxation_and_ground_state": ["The learned potential PET-MAD, first guess at the structure, which DFT may not use (8 atoms): 10 s on 4 vCPUs (AMD EPYC).", "r²SCAN single point, 11 runs: from 11 s (8 atoms, 64 k-points, spin-polarised) to 30 s (16 atoms, 128 k-points, spin-polarised, light settings) on 4 vCPUs (AMD EPYC), summing to 3.4 min.", "r²SCAN relaxation (8 atoms, 256 k-points, 5 steps): 19 s on 4 vCPUs (AMD EPYC).", "r²SCAN single point with band energies (8 atoms, 338 k-points, bands at 154 k-points): 28 s on 4 vCPUs (AMD EPYC).", "Together these used 18 vCPU-minutes."]}}